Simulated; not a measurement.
{"formula": "Ag8GeS6", "space_group": "Pna2_1", "property": "the band gap in LAK, TASK, mTASK or HLE17, semilocal stand-ins for a hybrid", "method": {"name": "a meta-GGA made for gaps, starting from the crystal as relaxed in r²SCAN", "program": "VASP 6.6.1", "settings": {"functional": "mTASK"}, "run_in": "mTASK", "in_general": "Each meta-GGA is self-consistent on the ground state's structure and magnetic order, without spin–orbit coupling. Against measured gaps, our mean signed errors for s–p semiconductors and for insulators over 4.5 eV were: TASK +0.1 and −0.5 eV, mTASK +0.4 and +0.5, LAK −0.2 and −2.4, HLE17 −0.3 and −1.7, and r²SCAN −0.6 and −2.5. All were low for oxides with empty d shells, and TASK averaged −0.7 in oxides and fluorides. VASP gives the levels, and our own scripts find the band edges. Any check in GPAW calls Libxc through a wrapper of our own for LAK and HLE17, and makes some of its PAW files afresh."}, "structure": {"cell": {"a": 15.187, "b": 7.489, "c": 10.618}, "sites": [["Ag", "4a", 0.0137, 0.0175, 0], ["Ag", "4a", 0.059, 0.2337, 0.2236], ["Ag", "4a", 0.0683, 0.5725, 0.9048], ["Ag", "4a", 0.0911, 0.6064, 0.5825], ["Ag", "4a", 0.1324, 0.2698, 0.7582], ["Ag", "4a", 0.2234, 0.0057, 0.9714], ["Ag", "4a", 0.2305, 0.8765, 0.5755], ["Ag", "4a", 0.2407, 0.6353, 0.7945], ["Ge", "4a", 0.1234, 0.7317, 0.2372], ["S", "4a", 0.004, 0.7274, 0.1164], ["S", "4a", 0.1139, 0.8259, 0.7549], ["S", "4a", 0.1204, 0.2709, -0.0056], ["S", "4a", 0.1217, 0.4942, 0.3631], ["S", "4a", 0.1276, 0.9727, 0.3612], ["S", "4a", 0.2402, 0.7286, 0.1125]], "relaxed_in": "r²SCAN", "starting_structure": "a measured one from the Crystallography Open Database"}, "values": {"band_gap_in_mTASK_in_eV": 1.61, "excess_of_the_least_direct_gap_over_the_band_gap_in_mTASK_in_eV": 0}, "notes_on_the_results": {"notes": ["Band gap in mTASK, by VASP, on the structure that r²SCAN gave: 1.61 eV, direct, at Γ.", "Band gap in r²SCAN itself, by our DFT code in the ground state: 0.95 eV, direct, at Γ."]}, "run_times": {"this_calculation": ["VASP, mTASK ground state and band-edge search (60 atoms, 16 k-points): 2.1 h on 60 vCPUs (Intel Xeon)."]}}